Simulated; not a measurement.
{"formula": "Ba4SrSn5O15", "space_group": "P4/mmm", "property": "dielectric response", "method": {"name": "r²SCAN perturbation theory, at 0 K", "program": "dft", "known_error": "In our tests against measurements, in r²SCAN, electronic permittivities of main-group and closed-shell compounds were typically 4% too high (65 crystals), and static ones from 20 to 40 were 16% off (20, mostly measured at room temperature)."}, "notes": ["The indices and the reflectance, at normal incidence, hold well below the gap and above the vibrations, and the polarisability is by Clausius and Mossotti's relation. A single permittivity is a mean over directions, and the single index and the reflectance follow from the mean electronic permittivity. The principal indices are listed lowest first, and the birefringence is their spread.", "Tensors have x along a and y in the plane of a and b, and a Born tensor is that of the atom at its site's listed position, with a row for each direction of the field. An element's sites are numbered in the structure's order.", "The listed frequencies are harmonic, at Γ and transverse, with each degenerate set given once. Stability away from Γ wasn't calculated.", "The values leave out spin–orbit coupling.", "The remaining notes are on the crystal's structure and ground state.", "The gap of an oxide of Zn, Cd, In or tetravalent Sn in r²SCAN is often half the real one."], "structure": {"cell": {"a": 4.117, "c": 20.585}, "sites": [["Ba", "2g", 0, 0, 0.1979], ["Ba", "2g", 0, 0, 0.3994], ["Sr", "1a", 0, 0, 0], ["Sn", "1d", 0.5, 0.5, 0.5], ["Sn", "2h", 0.5, 0.5, 0.098], ["Sn", "2h", 0.5, 0.5, 0.2989], ["O", "1c", 0.5, 0.5, 0], ["O", "2e", 0, 0.5, 0.5], ["O", "2h", 0.5, 0.5, 0.1985], ["O", "2h", 0.5, 0.5, 0.3995], ["O", "4i", 0, 0.5, 0.0963], ["O", "4i", 0, 0.5, 0.2988]], "relaxed_in": "r²SCAN", "starting_structure": "a calculated one from the Materials Project"}, "values": {"static_permittivity": 22.4, "electronic_permittivity": 4.25, "ionic_permittivity": 18.1, "refractive_index": 2.06, "principal_refractive_indices": [2.06, 2.061, 2.061], "birefringence": 0.001, "reflectance_below_the_gap": 0.12, "electronic_polarisability_Å3_per_formula_unit": 43.3, "static_permittivity_tensor": [[23.5, 0, 0], [0, 23.5, 0], [0, 0, 20.1]], "electronic_permittivity_tensor": [[4.25, 0, 0], [0, 4.25, 0], [0, 0, 4.24]], "born_charges_e": [{"site": "Ba1", "mean": 2.72, "tensor": [[2.74, 0, 0], [0, 2.74, 0], [0, 0, 2.68]]}, {"site": "Ba2", "mean": 2.72, "tensor": [[2.75, 0, 0], [0, 2.75, 0], [0, 0, 2.68]]}, {"site": "Sr", "mean": 2.62, "tensor": [[2.55, 0, 0], [0, 2.55, 0], [0, 0, 2.77]]}, {"site": "Sn1", "mean": 4.4, "tensor": [[4.43, 0, 0], [0, 4.43, 0], [0, 0, 4.35]]}, {"site": "Sn2", "mean": 4.41, "tensor": [[4.37, 0, 0], [0, 4.37, 0], [0, 0, 4.49]]}, {"site": "Sn3", "mean": 4.4, "tensor": [[4.43, 0, 0], [0, 4.43, 0], [0, 0, 4.35]]}, {"site": "O1", "mean": -2.33, "tensor": [[-1.74, 0, 0], [0, -1.74, 0], [0, 0, -3.52]]}, {"site": "O2", "mean": -2.38, "tensor": [[-3.33, 0, 0], [0, -1.91, 0], [0, 0, -1.88]]}, {"site": "O3", "mean": -2.39, "tensor": [[-1.94, 0, 0], [0, -1.94, 0], [0, 0, -3.28]]}, {"site": "O4", "mean": -2.38, "tensor": [[-1.93, 0, 0], [0, -1.93, 0], [0, 0, -3.27]]}, {"site": "O5", "mean": -2.36, "tensor": [[-3.32, 0, 0], [0, -1.86, 0], [0, 0, -1.89]]}, {"site": "O6", "mean": -2.38, "tensor": [[-3.33, 0, 0], [0, -1.91, 0], [0, 0, -1.89]]}], "infrared_active_frequencies_cm-1": [55, 74, 95, 110, 125, 130, 133, 144, 172, 201, 213, 233, 240, 247, 250, 252, 257, 397, 414, 622, 630, 632, 639, 693, 783], "permittivity_that_each_adds": [0.99, 2.31, 0.01, 1.82, 2.43, 0.37, 1.72, 0.03, 0.03, 0.01, 0.02, 0.42, 1.02, 2.44, 2.61, 0.91, 0.02, 0.0, 0.0, 0.31, 0.41, 0.03, 0.21, 0.0, 0.02], "other_optical_frequencies_cm-1": [55, 91, 93, 124, 132, 138, 176, 218, 220, 232, 233, 236, 246, 251, 252, 257, 258, 397, 412, 631, 640, 686, 701], "highest_polar_longitudinal_frequency_cm-1": 796}, "ground_state": {"method": "r²SCAN", "program": "dft", "energy_above_hull_meV_per_atom": 7, "magnetic_order": "none"}, "notes_on_the_results": {"notes": ["Of the 18.1 that the ions add to the mean permittivity, 2.61 comes from the vibration at 250 cm⁻¹ (kinetic energy 87% O and 13% Sn), 2.44 from that at 247 cm⁻¹ (70% O and 28% Sn) and 2.43 from that at 125 cm⁻¹ (39% Ba, 25% Sn, 18% O and 18% Sr). The lowest vibration that adds 0.1 or more is at 55 cm⁻¹ (44% Sr, 26% Sn and 24% Ba), and adds 0.99. The polar vibrations' mean frequency, weighted by what each adds and taken over inverse squares, is 118 cm⁻¹.", "The lowest optical vibration's kinetic energy is 44% Sr, 26% Sn and 24% Ba, and the highest one's 95% O.", "The structure's symmetry forbids piezoelectricity."]}, "run_times": {"this_property": ["r²SCAN DFPT Γ-point phonons, permittivity and Born charges with their ground state (25 atoms, 50 k-points, further k-points of its own for the field's response): 57 s on 16 vCPUs (AMD EPYC)."]}}